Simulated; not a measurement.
{"formula": "K2MnO4", "space_group": "Pnma", "property": "a calculation that gave no result", "of": {"calculation": "magnetocrystalline anisotropy", "settings": {"functional": "r2SCAN", "self-consistent": false}}, "method": {"name": "magnetocrystalline anisotropy, for the crystal as relaxed in r²SCAN+U (U = 1.7 eV on Mn)", "program": "dft"}, "notes": ["The remaining notes are on the crystal's structure and ground state.", "In our tests on oxides, the gap in r²SCAN with a U missed measured ones by 0.5 eV on average, and was about as often too wide as too narrow.", "r²SCAN+U can choose the wrong magnetic order, or give one to a crystal that really has none."], "caution": "The crystal's structure or ground state is in some doubt; see the notes after the results.", "structure": {"cell": {"a": 7.628, "b": 5.812, "c": 10.321}, "sites": [["K", "4c", 0.0145, 0.25, 0.1965], ["K", "4c", 0.3377, 0.25, 0.9133], ["Mn", "4c", 0.2708, 0.25, 0.5785], ["O", "4c", 0.2038, 0.25, 0.427], ["O", "4c", 0.4848, 0.25, 0.5818], ["O", "8d", 0.1919, 0.0218, 0.6513]], "relaxed_in": "r²SCAN+U (U = 1.7 eV on Mn)", "starting_structure": "a calculated one from the Materials Project"}, "ground_state": {"method": "r²SCAN+U", "program": "dft", "energy_above_hull_meV_per_atom": 0, "magnetic_order": "ferromagnetic", "kind_of_order_is_decided_in_this_method": false}, "notes_on_the_results": {"notes": ["The anisotropy is not settled, since the spins' response to spin–orbit coupling comes out unstable. An unstable response may be the method's fault, or the calculated collinear order may be no minimum.", "The remaining notes are on the crystal's structure and ground state.", "The magnetic order is undecided, since the lowest states are too close to rank with confidence.", "The gap depends on the order: in r²SCAN+U and on the same k-points, another state, with opposed spins and no net moment, has a gap that is 0.20 eV wider."]}, "run_times": {"this_calculation": ["r²SCAN single point with force-theorem magnetic anisotropy, stopped by an error, 3 runs (28 atoms, 54 k-points, spin-polarised): 89 s to 3.1 min each on 16 vCPUs (AMD EPYC), summing to 6.1 min."]}}